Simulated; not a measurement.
{"formula": "LiAgIn2I4", "space_group": "P2/m", "property": "relaxed structure and formation energy", "method": {"name": "r²SCAN+rVV10", "program": "our DFT code"}, "notes": ["A learned potential took the relaxation's first steps, and DFT finished it. No distortion of lower symmetry was looked for, except any that an order of spins or orbitals brings, so the crystal may be unstable against one.", "The values with spin–orbit coupling rest on a further run, with no atom moved. All the others leave it out. In our tests on six compounds, our DFT code and VASP differed by 0.01 eV per atom on average in the coupling's effect on the formation energy.", "The hull is built from a list of measured and predicted phases of these elements, in the same method. Most of those were relaxed by a learned potential and then loosely by DFT, which in a few left the potential's cell as it was.", "In our tests the cohesive energies of 22 transition metals missed by 0.4 eV per atom on average, and a compound carries its elements' errors in proportion.", "A label such as In1 counts that element's sites, in the structure's order.", "The formation energy is relative to bcc Li, fcc Ag, fcc In and solid I₂.", "Our list of phases has no other structure of this formula, so none was compared.", "r²SCAN+rVV10 puts Cu's and Ag's filled d levels too high, so such a compound's gap is typically 1 to 2 eV too narrow, and can close."], "values": {"formation_energy_eV_per_atom": -0.616, "energy_above_hull_meV_per_atom": 79, "cohesive_energy_eV_per_atom": 2.6, "band_gap_eV": 1.6, "gap_is_direct": false, "least_direct_gap_eV": 1.86, "density_g_per_cm3": 5.28, "volume_Å3_per_atom": 33.47, "magnetic_order": "none", "formation_energy_with_spin_orbit_eV_per_atom": -0.601, "band_gap_with_spin_orbit_eV": 1.52, "least_direct_gap_with_spin_orbit_eV": 1.77, "dimensions_of_bonding": 3, "is_polar": false, "nearest_neighbours_Å": {"Li–I": 3.03, "Ag–I": 3.05, "In–I": 3.42}, "neighbours": {"Li": "6 I (4 at 3.03 and 2 at 3.04 Å) [LiI₆ octahedron, angles 86 to 94°]", "Ag": "6 I (4 at 3.05 and 2 at 3.07 Å) [AgI₆ octahedron, angles 86 to 94°]", "In1": "6 I at 3.42 Å [InI₆ octahedron, angles 80 to 100°]", "In2": "6 I (4 at 3.44 and 2 at 3.45 Å) [InI₆ octahedron, angles 80 to 100°]", "I1": "1 Li at 3.04 Å, 2 Ag at 3.05 Å and 3 In (2 at 3.42 and 1 at 3.45 Å)", "I2": "2 Li at 3.03 Å, 1 Ag at 3.07 Å and 3 In (1 at 3.42 and 2 at 3.44 Å)"}, "lowest_mixture_of_other_formulas": [{"formula": "In2I3", "space_group": "P2_12_12_1", "share_of_atoms": 0.625, "formation_energy_eV_per_atom": -0.566, "structure_is_by_analogy": true}, {"formula": "LiI", "space_group": "Fm-3m", "share_of_atoms": 0.25, "formation_energy_eV_per_atom": -1.365, "structure_is_from": "the Materials Project"}, {"formula": "Ag", "share_of_atoms": 0.125}], "energy_above_that_mixture_meV_per_atom": 79}, "structure": {"cell": {"a": 7.674, "b": 4.42, "c": 8.303, "beta": 108.05}, "sites": [["Li", "1a", 0, 0, 0], ["Ag", "1e", 0.5, 0.5, 0], ["In", "1f", 0, 0.5, 0.5], ["In", "1g", 0.5, 0, 0.5], ["I", "2m", 0.2619, 0, 0.7901], ["I", "2n", 0.2331, 0.5, 0.2093]], "relaxed_in": "r²SCAN+rVV10", "before_relaxation": {"source": "a calculated one from the Alexandria database", "space_group": "P2/m", "cell": {"a": 7.881, "b": 4.512, "c": 8.316, "beta": 108.72}, "sites": [["Li", "1a", 0, 0, 0], ["Ag", "1e", 0.5, 0.5, 0], ["In", "1f", 0, 0.5, 0.5], ["In", "1g", 0.5, 0, 0.5], ["I", "2m", 0.2637, 0, 0.791], ["I", "2n", 0.2308, 0.5, 0.2097]]}}, "notes_on_the_results": {"notes": ["Through its 6 I, Li shares edges with 2 Li, 4 Ag and 6 In, and corners with 6 In. Through its 6 I, Ag shares edges with 4 Li, 2 Ag and 6 In, and corners with 6 In. Through its 6 I, In1 shares edges with 4 Li, 2 Ag and 6 In, and corners with 6 Ag. Through its 6 I, In2 shares edges with 2 Li, 4 Ag and 6 In, and corners with 6 Li.", "No moments survive from a start with parallel spins.", "The band gap is indirect, from a point near k = (0.06, 0.09, 0.48) to the zone-boundary point k = (0.5, 0.5, −0.5). The least direct gap lies at the zone-boundary point k = (0, 0, 0.5). Here k is in the reciprocal axes of the conventional cell."], "on_the_method": {"known_error": "On compounds with a large volume per atom in our tests, it missed measured formation enthalpies by 0.06 eV per atom and volumes by 1.7% on average. Its competing phases and elements may have used any of our builds. Put on one zero, their energies agreed within 0.13 meV per atom in nine of ten, but about one magnetic run in fifty ended in another state."}}, "run_times": {"relaxation_and_ground_state": ["The learned potential PET-MAD, first guess at the structure, which DFT may not use (8 atoms): 8 s on 4 vCPUs (AMD EPYC).", "Our DFT code, r²SCAN+rVV10 single point, 2 runs (8 atoms, 32 k-points): 7 s and 16 s (spin-polarised) on 4 vCPUs (Intel Xeon).", "Our DFT code, r²SCAN+rVV10 relaxation (8 atoms, 32 k-points, 5 steps): 21 s on 4 vCPUs (Intel Xeon).", "Our DFT code, r²SCAN+rVV10 relaxation (8 atoms, 140 k-points, 4 steps): 10 s on 16 vCPUs (Intel Xeon).", "Our DFT code, r²SCAN+rVV10 single point with band energies (8 atoms, 36 k-points, bands at 96 k-points): 10 s on 16 vCPUs (Intel Xeon).", "Our DFT code, r²SCAN+rVV10 single point with band energies, 3 runs (8 atoms, 36 k-points): from 16 s (bands at 44 k-points) to 18 s (bands at 30 k-points) on 4 vCPUs (Intel Xeon), summing to 50 s.", "Our DFT code, r²SCAN+rVV10+SOC single point with band energies (8 atoms, 32 k-points, bands at 12 k-points): 9 s on 16 vCPUs (Intel Xeon).", "Together these used 15 vCPU-minutes."]}}